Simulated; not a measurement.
{"formula": "CeTh4O10", "space_group": "R-3m", "property": "refractive index and optical absorption", "method": {"name": "r²SCAN by independent particles, moved to HSE06's gap, without excitons, local fields, phonons or spin–orbit coupling", "program": "dft", "known_error": "In our tests on 54 crystals with direct gaps over 1.2 eV, it missed the refractive index measured below the gap by 3% on average, while Abbe numbers were about a quarter too high, and absorption near the edge was often only half the measured."}, "notes": ["r²SCAN misplaces the f levels of Ce, so the transitions from or to them are unreliable.", "The onsets share the error of HSE06's gap. In our three tests on gaps that end in an empty f level, HSE06 without spin–orbit coupling lay 0 to 1.1 eV above the measured optical gap.", "Coordinates of k are in the reciprocal axes of the conventional cell.", "The remaining notes are on the crystal's structure and ground state.", "The gap in r²SCAN is typically 20 to 30% too narrow, by our tests.", "With spin–orbit coupling a gap in r²SCAN is usually too narrow, so it needn't be nearer the real one than the gap without."], "caution": "Some of these results are doubtful; see the notes after them.", "structure": {"cell": {"a": 3.943, "c": 48.167}, "sites": [["Ce", "3a", 0, 0, 0], ["Th", "6c", 0, 0, 0.2004], ["Th", "6c", 0, 0, 0.3988], ["O", "6c", 0, 0, 0.0486], ["O", "6c", 0, 0, 0.1499], ["O", "6c", 0, 0, 0.251], ["O", "6c", 0, 0, 0.349], ["O", "6c", 0, 0, 0.4494]], "relaxed_in": "r²SCAN", "starting_structure": "a calculated one from the Alexandria database"}, "values": {"refractive_index_at_long_wavelengths": 2.11, "electronic_permittivity": 4.46, "refractive_index_at_589_nm": 2.17, "refractive_index_at_589_nm_by_polarisation": {"across c": 2.17, "along c": 2.16}, "birefringence_at_long_wavelengths": 0.002, "birefringence_at_589_nm": 0.006, "abbe_number": 25, "onset_of_direct_absorption_at_1_per_μm_eV": 3.67, "onset_above_band_gap_eV": 0.13, "onset_of_direct_absorption_at_10_per_μm_eV": 3.79, "direct_absorption_at_589_nm_per_μm": 0, "efficiency_of_an_ideal_solar_cell_0.5_μm_thick_by_direct_absorption_percent": 0.7}, "ground_state": {"method": "r²SCAN", "program": "dft", "energy_above_hull_meV_per_atom": 5, "magnetic_order": "none"}, "notes_on_the_results": {"notes": ["Every transition is moved up by 1.35 eV, which makes the least direct gap 3.60 eV, as in HSE06. The band gap in HSE06 is 3.54 eV, and without phonons nothing is absorbed between the two.", "The transition across r²SCAN's least direct gap, at a point near k = (0.27, 0.27, 0), is forbidden or nearly so: its Kane energy 2|p|²/m is under 0.01 eV. No transition at that point up to 3.0 eV higher has a mean Kane energy of 1 eV.", "Some polarisation reaches 1 per μm at 3.66 eV, and at 3.81 eV all of them do, a spread of 0.15 eV. By axis, it is first reached at 3.66 eV across c and 3.81 eV along c.", "Up to 11 eV, the mean ε₂, smoothed by 0.1 eV, has peaks of 2.5 at 4.1 eV and 5.8 at 9.3 eV.", "Spin–orbit coupling, which is left out, narrows the least direct gap by 0.15 eV, and may move the onsets by as much."]}, "run_times": {"this_property": ["HSE06 single point with band energies (15 atoms, 49 k-points, bands at 6 k-points): 83 s on 16 vCPUs (AMD EPYC).", "r²SCAN single point with independent-particle optics (15 atoms, 100 k-points, 167 bands, k·p interpolation between the k-points): 89 s on 4 vCPUs (Intel Xeon).", "r²SCAN single point with independent-particle optics (15 atoms, 100 k-points, 1 k-point for the optics, 82 empty bands): 27 s on 4 vCPUs (Intel Xeon).", "Together these used 30 vCPU-minutes."]}}